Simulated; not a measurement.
{"fragment": "I", "formula": "I", "covered_by": "(Cp)*, 6 in the cell, or 3.6 a nm²", "abbreviations": {"Cp": "cyclopentadienyl, C5H5"}, "face": "tetragonal MoSi₂(112)", "about": "Part of a network of reactions for the thermal atomic layer deposition of MoSi2 on itself. The slab was cut from the crystal at rev-vdW-DF2's lattice (a = 3.215, c = 7.867 Å), and is 8.3 Å thick, with its lowest 57% of atoms held and Si outermost. In rev-vdW-DF2 it had the lowest surface energy of 19 endings of 9 low-index faces that aren't polar, each in its smallest cell, at chemical potentials midway between those of the film's equilibria with its two neighbouring solids. In rev-vdW-DF2's tests of this slab with Cl, CO and an adatom, a finer k-mesh than the energies' moved an energy of adsorption by up to 0.02 eV (1.8%), a wider cell (where the site was the same) by 0.03 eV (2.3%), and more held layers by 0.09 eV (7.4%), where the percentages are of those energies' mean size. Its outer atoms shift off their symmetric places, in patterns that lie within 0.02 eV a cell of one another. The film is taken to be this form of the crystal, though it may grow in another, or be amorphous.", "method": "Plane-wave PAW DFT in our DFT code. rev-vdW-DF2 made the structures and vibrations, from starts that learned potentials proposed, and r²SCAN+rVV10, optB88-vdW and RPBE are single points on those structures. optB88-vdW is close kin to rev-vdW-DF2, so their agreement shows little. RPBE has no dispersion, so it binds large fragments too weakly, to the slab and to each other. A star marks what is adsorbed. Energies are electronic, with no zero-point energy unless they say so. PET-MAD ran with D3 dispersion. The slab is Mo32Si80, with its lowest 64 atoms held, in a cell of 1.65 nm² by 25 Å, with a dipole correction. Its k-mesh is 2×2 shifted for structures and 2×2 shifted for energies, which are extrapolated from a Gaussian smearing of 0.2 eV. Each energy had a search for lower electronic states. rev-vdW-DF2's also tested for a magnet, and the other methods have spin only where it found one. In a bond or a structure the slab's atoms are marked (s) and the layer's (l), and z is from the slab's highest atom under the layer alone. Atoms count as bonded within 1.22 times the sum of their covalent radii plus 0.1 Å, and hollows of different stacking aren't told apart. Wavenumbers are with the slab held still, so by the reduced mass the stretch of a bond to one of its atoms is too low, by up to about half where that atom is much the lighter. The layer is held still too, so the stretch of a heavy atom's bond to one of its light atoms can be several times too low. The layer's copies are spectators, and whatever the equation names is added to them. Every structure has that same count, which stay whole on the slab but are arranged anew, and its energy is taken against the layer alone, as its own search arranged it, which needn't be the lowest way. What is added can squeeze the spectators into the rest of a small cell, which can cost more than on a wide face at this coverage. Only a metal atom that is added, bare or in a complex, may bond to spectators, and not if one of its ligands is their like. Any other bond to one counts as another species, and so as another step. Whether such a layer would form, or last at a process's temperature, isn't tested here.", "the_layer_alone_in_rev-vdW-DF2": {"copies_by_their_bonds": {"C to 1 Si": 6}}, "known_errors": ["Against 9 binding energies of H, O and small molecules on Ru, Rh and Ir, derived from measurements, the mean absolute error was 0.33 eV (29% of the mean size) in rev-vdW-DF2, 0.49 (43%) in r²SCAN+rVV10, 0.33 (29%) in optB88-vdW and 0.29 (25%) in RPBE. In rev-vdW-DF2, all of them were too strong. RPBE's error is mostly that of NH₃ and two alkanes, which it binds too weakly or not at all. In rev-vdW-DF2, 7 differences between them of over 0.2 eV (0.61 on average) were 25% off, and 100% had the right sign. So rev-vdW-DF2 missed our pass mark (0.2 eV and 25%, with differences under 50% off and 85% right in sign). Trends between faces are barely tested. No measured case had a halogen, a precursor or a large ligand, or was on Mo or a compound.", "That check is of clean faces. Among spectators only two values were checked, water's binding among O on Ru and CO's barrier to burning among O on Rh (with 0.44 of a layer, against the measured 0.5), and the mean absolute error was 0.18 eV (20% of the mean size) in rev-vdW-DF2, 0.33 (37%) in r²SCAN+rVV10, 0.18 (21%) in optB88-vdW and 0.27 (30%) in RPBE. These are too few for a pass.", "A lower arrangement may exist. A fragment that is no step's reactant has seldom had such a start.", "Of 161 random states and tops on covered faces, a search twice as long from another seed found one lower by over 0.1 eV for 29 (18%), by 1.12 eV at most, and only a higher one for 25. It found one for 1 of the 2 that had none.", "In 14 random cases with no spin in the narrower cells, VASP's r²SCAN+rVV10 gave the saddles' heights over their two ends within 0.008 eV of this program's on average (1.0% of their mean size), and 0.04 eV at worst."], "search": "The learned potential PET-MAD relaxed 64 starts, and then 32 changes to the lowest. Some were set aside, as it bonded to a spectator (8 starts); one of the slab's atoms left its site (1 start). Another learned potential relaxed the lowest again. DFT relaxed 4 of the proposed structures.", "reaction": "I(g) → I*", "its_energy_eV": {"covered": {"rev-vdW-DF2": -2.11, "r²SCAN+rVV10": -2.16, "optB88-vdW": -2.16, "RPBE": -1.24, "range": "0.92 eV, 48% of their mean size (0.05 eV without RPBE)", "signs": "agree"}, "clean": {"rev-vdW-DF2": -2.72, "r²SCAN+rVV10": -2.79, "optB88-vdW": -2.73, "RPBE": -2.32}}, "rise_from_the_clean_face_eV": {"rev-vdW-DF2": 0.6, "r²SCAN+rVV10": 0.63, "optB88-vdW": 0.56, "RPBE": 1.08, "range": "0.52 eV, 72% of their mean size (0.07 eV without RPBE)", "signs": "agree"}, "in_rev-vdW-DF2": {"bonded": "I to 1 Si", "bonded_on_the_clean_face": "I to 1 Si", "bonds_to_the_slab_Å": {"I1–Si(s)": [2.58]}, "bader_charge_e": -0.41, "work_function_eV": {"the_layer_alone": 4.54, "with_it": 4.69}, "to_the_nearest_spectators_Å": ["I1–H(l) 2.84", "I1–H(l) 2.87", "I1–H(l) 3.04"], "structure_Å": "I1 0.00 0.00 2.48; Si(s) -0.56 0.07 -0.04; H(l) -0.71 2.66 3.18; H(l) 1.16 -2.55 1.83; H(l) -0.75 -2.80 3.37"}, "notes": ["Some of the clean face's values are from a cell of another width."], "run_times": ["a search for a fragment's layers with the learned potential PET-MAD (212 atoms): 7,600 s on 16 vCPUs (AMD EPYC).", "anneals by molecular dynamics, and relaxations with a learned potential, and not DFT (172 atoms): 122 s on one shared H100.", "relaxations with a learned potential, and not DFT, 2 runs (172 to 173 atoms): 3 to 4 s each on one shared H100.", "rev-vdW-DF2 relaxation of a slab in our DFT code, 9 runs (172 to 173 atoms): 326 to 834 s each on 16 vCPUs (AMD EPYC, Intel Xeon).", "rev-vdW-DF2 single point on a slab in our DFT code, with a search for lower electronic states, 4 runs (172 to 173 atoms): 36 to 431 s each on 16 vCPUs (AMD EPYC, Intel Xeon).", "a search for a fragment's poses with the learned potential PET-MAD (113 atoms): 78 s on 16 vCPUs (Intel Xeon).", "a search for a fragment's poses among spectators with the learned potential PET-MAD (173 atoms): 1,374 s on 16 vCPUs (Intel Xeon).", "r²SCAN+rVV10 single point on a slab in our DFT code, with a search for lower electronic states, 2 runs (172 to 173 atoms): 105 to 194 s each on 16 vCPUs (AMD EPYC, Intel Xeon).", "optB88-vdW single point on a slab in our DFT code, with a search for lower electronic states, 2 runs (172 to 173 atoms): 39 to 87 s each on 16 vCPUs (AMD EPYC, Intel Xeon).", "RPBE single point on a slab in our DFT code, with a search for lower electronic states, 2 runs (172 to 173 atoms): 39 to 44 s each on 16 vCPUs (AMD EPYC, Intel Xeon).", "rev-vdW-DF2 force constants of an adsorbate by finite differences in our DFT code (173 atoms): 275 s on 16 vCPUs (Intel Xeon)."]}